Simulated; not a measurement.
{"material": "amorphous Sb₄₉Te₅₁", "nominal_atomic_percent": {"Sb": 49.0, "Te": 51.0}, "how_its_cells_were_made": "A learned potential (a NEP) cooled 6 melts of about 100 atoms (starting temperature 1200 K) at 0.7 to 6.3 K/ps, under 0.3 GPa, and another, PET-MAD, annealed them. VASP, in r²SCAN+rVV10 without spin, then relaxed each glass's atoms and volume at 0 K. The melts were cooled under a load, which was chosen to bring six trial glasses near their measured densities. So fast a quench leaves more disorder than a real glass has, and the composition may really crystallise or unmix.", "cell": "Number 6 of 6. One cell's values scatter about the glass's.", "atoms_in_the_cell": {"Sb": 50, "Te": 52}, "structure": {"method": "A learned potential's quench, last relaxed in r²SCAN+rVV10 by our DFT code.", "cubic_cell_side_angstrom": 15.283, "positions_angstrom": {"Sb": [[7.69, 1.58, 15.01], [1.21, 8.46, 13.48], [6.47, 13.83, 7.86], [2.18, 3.59, 13.7], [7.8, 2.19, 12.13], [4.61, 1.08, 5.19], [13.9, 11.06, 0.52], [10.43, 9.61, 14.0], [14.18, 10.24, 7.11], [8.94, 8.95, 9.15], [11.77, 14.64, 10.16], [5.05, 9.08, 5.0], [8.18, 6.63, 7.49], [4.91, 3.29, 8.46], [1.18, 8.1, 2.79], [12.5, 12.52, 6.37], [7.88, 11.89, 2.67], [4.98, 10.88, 10.45], [1.51, 3.6, 2.54], [11.46, 6.35, 3.78], [5.19, 9.57, 0.76], [9.91, 4.81, 0.38], [13.44, 0.84, 2.62], [8.76, 5.93, 11.95], [7.47, 6.02, 1.4], [11.1, 3.48, 9.61], [4.28, 4.68, 12.03], [13.88, 0.55, 13.03], [13.33, 10.2, 9.87], [1.52, 13.87, 6.27], [10.65, 3.7, 2.95], [1.36, 7.75, 8.0], [15.18, 12.34, 10.67], [10.1, 14.0, 12.48], [12.71, 6.49, 7.9], [8.84, 13.75, 6.05], [8.33, 4.19, 4.68], [4.84, 14.43, 1.31], [12.92, 1.69, 6.79], [1.08, 3.92, 6.73], [7.17, 8.31, 11.38], [11.31, 7.25, 1.02], [5.65, 13.94, 12.64], [9.4, 11.32, 11.76], [14.01, 6.48, 0.45], [10.03, 14.39, 2.09], [4.55, 7.9, 10.34], [2.54, 0.27, 13.47], [6.69, 11.2, 12.84], [1.4, 12.78, 3.5]], "Te": [[7.79, 14.01, 15.14], [14.95, 6.53, 6.02], [13.34, 13.02, 12.92], [11.09, 11.55, 0.69], [1.81, 9.86, 0.66], [15.19, 1.72, 4.92], [2.89, 1.51, 7.49], [2.29, 5.24, 9.08], [0.22, 4.87, 12.13], [8.58, 7.0, 3.99], [6.44, 4.71, 13.82], [7.57, 14.95, 3.77], [3.84, 13.52, 10.42], [5.37, 6.88, 7.0], [0.77, 0.51, 11.23], [11.31, 0.35, 4.45], [2.98, 4.72, 4.72], [3.96, 7.7, 13.16], [1.61, 11.63, 7.97], [8.69, 11.01, 5.23], [4.62, 1.97, 10.93], [0.33, 0.55, 15.27], [3.31, 12.95, 14.68], [14.18, 14.35, 7.66], [6.84, 1.64, 7.01], [8.02, 9.4, 1.17], [4.86, 1.75, 0.07], [2.54, 5.41, 0.55], [4.61, 7.49, 2.66], [11.55, 8.7, 6.64], [10.85, 12.36, 8.75], [13.25, 4.66, 13.72], [13.23, 9.28, 13.51], [11.27, 4.45, 6.5], [14.11, 4.6, 2.61], [13.93, 2.82, 9.27], [2.23, 9.57, 5.06], [7.84, 14.82, 10.9], [4.62, 13.56, 5.7], [1.84, 10.93, 12.17], [11.31, 0.88, 0.37], [10.21, 1.07, 8.42], [10.87, 7.42, 10.63], [10.65, 2.46, 12.33], [13.91, 13.28, 3.06], [7.89, 4.64, 9.56], [5.0, 11.54, 2.81], [6.39, 3.75, 2.71], [14.94, 7.88, 10.26], [2.49, 0.04, 2.84], [6.36, 10.88, 8.01], [13.87, 9.41, 2.93]]}}, "density": {"method": "The volume that VASP's r²SCAN+rVV10 gave after the learned potential's quench.", "known_error": "It was about 4% under the measured density in 32 chalcogenide glasses and films.", "g_per_cm3": 5.92}, "thermal_conductivity": {"method": "Calculated by the harmonic theory of Allen and Feldman, in r²SCAN+rVV10 without spin, by our plane-wave PAW DFT code. That relaxed the cell's atoms again at its volume, to 0.003 eV/Å, and found its force constants by perturbation theory, at 300 eV and Γ. They were interpolated to 4×4×4 wavevectors. The long-ranged forces of the Born charges are left out in this cell, where the filled and empty levels at that k-point, which may be a defect's, lie within 0.5 eV, and the levels there are smeared by 0.05 eV. A mode's diffusivity sums its couplings to the others by the heat flux, and we gave that sum's delta function a Gaussian's standard deviation of 0.26 meV, which is four spacings of the lower half of the modes. The modes have Bose–Einstein statistics, and the structure is frozen at every temperature. Anharmonicity, the long free paths of sound waves, any electrons' heat and a film's interfaces are left out.", "known_error": "It usually reads low, and it failed its check on changes. For about 35 chalcogenide glasses and films at room temperature, it gave a median of about 0.75 of the measured value, and 0.6 to 1.15 for eight in ten. Most bulk selenides read about 0.7, as did Ge₂Sb₂Te₅, the best-measured film, while one laboratory's films and two Te-rich glasses mostly read high. It followed the changes among bulk Ge–Ga–Se glasses, but among like tellurides it did worse than assuming none. Other temperatures are unchecked, and many such glasses soften or crystallise below 600 K.", "at_300_k_w_per_m_k": 0.16, "along_x_y_and_z_at_300_k_w_per_m_k": [0.172, 0.146, 0.162], "by_temperature_w_per_m_k": {"100 K": 0.15, "150 K": 0.156, "200 K": 0.158, "250 K": 0.159, "300 K": 0.16, "400 K": 0.161, "500 K": 0.161, "600 K": 0.161}}, "notes_on_the_results": {"remarks": ["4 of the 6 melts showed Bragg peaks at first, and ended amorphous only when cooled again, faster."]}, "run_times": ["r²SCAN+rVV10 relaxation, perturbation theory and Allen–Feldman sums in our DFT code (102 atoms): 3,382 s on 16 vCPUs (AMD EPYC)."]}